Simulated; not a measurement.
{"formula": "Ag2ZrSe3", "space_group": "P1", "property": "band gap", "method": {"name": "HSE06, without phonons or spin–orbit coupling, but for the values that name the coupling", "program": "dft", "known_error": "In our tests on nine compounds of Cu with an early transition metal, HSE06 was usually too wide, by 0.3 eV on average, and in two such oxides of Ag it was within 0.25."}, "notes": ["HSE06's band edges were sought on its k-mesh, at points where the ground state's bands lie at or near their edges, and where its own levels pointed to a narrower gap. So a place that symmetry doesn't fix is usually taken from those bands, and is only rough.", "Coordinates of k are in the reciprocal axes of the conventional cell."], "structure": {"cell": {"a": 6.823, "b": 6.892, "c": 6.92, "alpha": 60.69, "beta": 84.56, "gamma": 77.13}, "sites": [["Ag", "1a", 0, 0, 0], ["Ag", "1a", 0.0149, 0.2776, 0.4744], ["Ag", "1a", 0.0647, 0.67, 0.5251], ["Ag", "1a", 0.1977, 0.5404, 0.9942], ["Zr", "1a", 0.5509, 0.7915, 0.3561], ["Zr", "1a", 0.5899, 0.1037, 0.7029], ["Se", "1a", 0.3153, 0.8906, 0.6396], ["Se", "1a", 0.3217, 0.137, 0.0111], ["Se", "1a", 0.3599, 0.4833, 0.3625], ["Se", "1a", 0.7516, 0.4156, 0.7131], ["Se", "1a", 0.7848, 0.0509, 0.3704], ["Se", "1a", 0.7858, 0.7203, 0.0311]], "relaxed_in": "r²SCAN", "starting_structure": "a calculated one from the Alexandria database"}, "values": {"band_gap_eV": 1.44, "gap_type": "indirect", "valence_top_at": "near k = (0.15, 0.43, 0.01)", "conduction_bottom_at": "near k = (0.34, 0.33, −0.24)", "least_direct_gap_eV": 1.67, "least_direct_gap_at": "near k = (0.28, 0.4, −0.11)", "band_gap_with_spin_orbit_eV": 1.41}, "ground_state": {"method": "r²SCAN", "program": "dft", "energy_above_hull_meV_per_atom": 48, "band_gap_eV": 0.99, "magnetic_order": "none"}, "notes_on_the_results": {"notes": ["The gap with spin–orbit coupling is HSE06's, less the 0.03 eV that the coupling takes from the gap in r²SCAN on this structure."]}, "run_times": {"this_property": ["HSE06 single point with band energies (12 atoms, 4×4×4 k-mesh, bands at 5 k-points): 49 s on 32 vCPUs (AMD EPYC).", "r²SCAN+SOC single point with band energies (12 atoms, 48 k-points, with a search for the band edges over many further k-points): 1.9 min on 16 vCPUs (AMD EPYC).", "Together these used 56 vCPU-minutes.", "Of these, the runs added for a study of the band edges with spin–orbit coupling (methods run: r²SCAN+SOC) used 30 vCPU-minutes.", "A calculation may also rest on runs that weren't added for it."]}}